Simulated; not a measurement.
{"material": "amorphous SiO₂/largely crystalline HfO₂ with an oxide layer of Po, at 3.6×10¹⁴ cations/cm²", "family": "thinner and thicker dipole layers between amorphous silica and largely crystalline hafnia", "design": {"dopant": "Po", "codopant": null, "share": 50, "cations": 4}, "added_cations_1e14_per_cm2": {"Po": 3.63}, "method": "Learned potentials made this structure. NEP89 quenched the two films, and PET-MAD relaxed them, and then, with every mass set to 25 u, melted the middle of the stack at 5000 K, held it at 3200 K for 4.5 ps, cooled it to 1400 K in 9 ps and then to 100 K, and relaxed it. r²SCAN at 500 eV (PAW, Γ point, dipole correction) then relaxed it for up to 12 steps, towards 0.12 eV/Å. Atoms tagged 0 stayed where the potentials put them, and those tagged 2 moved as one body. The undoped stacks' and crystalline oxides' values were calculated beforehand in the DFT code, with the same PAW files. A threshold shift is the vacuum step of a blank, which is the same stack with a layer of HfO₂, less this stack's. The blank's layer has as many cations as this one. What HSE06 adds to the blank is taken from a blank with eight. No cell was tested for whether bonds still join the silica to the hafnia.", "check_against_measurements": "At this dose the method failed its check. With La, Al and Y, mean shifts from the blank were 0.165 V off, where predicting no shift gives 0.166, though the three came out in the measured order. From the stack with no layer, which wasn't the check's zero, they were 0.05 V off. The measured values were interpolated or scaled from other doses, and the other elements and quantities are unchecked at this one. No measured shift was compared for Po.", "limits": "There is no silicon channel, gate metal or fixed charge, and the layer was put at the interface by hand. The potentials have no explicit long-range electrostatics. PET-MAD's energies favour large dipoles more than r²SCAN's do, so it probably exaggerates differences between layers. The slab's free faces can set its gap. The melt's height is fixed by an assumed volume for each oxide, which the added thickness mostly repeats.", "note": "This is one small glass. Its step scatters from glass to glass by 0.6 to 1.2 V, depending on the layer, so only the mean of many is a prediction. A state's shares are as the DFT code divides it among the atoms, and another division would give other shares.", "zero_of_the_shifts": "The blank only adds HfO₂ to HfO₂, which should shift nothing, yet its vacuum step lies 0.21 ± 0.05 V from that of the stack with no layer, for an unknown cause. So the zero of these shifts is unsure by about that much, and those from the blank were mostly more negative than the measured ones.", "threshold_shift_of_all_cells_V": {"mean": -0.795, "standard_error": 0.072, "cells": 125, "mean_from_the_stack_with_no_layer": -0.567}, "r2SCAN": {"vacuum_step_hafnia_less_silica_eV": -2.233, "slab_gap_eV": 1.62, "highest_filled_state_shares": {"O": 0.93, "Si": 0.07, "Hf": 0.0, "Po": 0.0}, "lowest_empty_state_shares": {"O": 0.48, "Si": 0.02, "Hf": 0.08, "Po": 0.41}, "threshold_shift_V": 0.313, "largest_force_left_eV_per_angstrom": 0.523, "dopants": {"Po": {"effective_coordination_number": 3.54, "oxygen_bond_angstrom": 2.058, "share_of_its_oxygens_on_Si": 0.33, "share_of_its_oxygens_on_Hf": 0.67}}, "Si_O_Si_bridges": 44, "oxygens_on_one_Si": 7, "O_O_bonds": 0}, "structure_from_the_learned_potentials": {"cell_angstrom": [10.5, 10.5, 28.0], "elements": "O O O O O O O O Si O Si O O O Si O Si O O Si O Si O O Si Si Si O O O Si O O O Si O Si O O O Si O O O O O O O O Si Si Si Si O Si O O O O Si O O Si O Si O Si O O O Si Si Hf O O Hf Hf O O O O Hf O O O O O Hf O Hf O O O O Hf O O Hf O Hf O Hf O O O O O O Hf O O O O Hf Hf Hf O Hf O O Hf O O O Hf O Hf O O O Hf Hf O O Hf O Hf O O O Hf O Hf O O O O Po Po O O Po O O Po O", "tags": "001010101101101100101000000111100101010101101000101000101111001110101011212122221212212111121121211212122211222212112122112122122122112111121211111111111111", "positions_angstrom": [[5.346, 7.885, 5.621], [6.791, 5.822, 6.022], [7.752, 9.078, 12.365], [0.037, 2.566, 6.837], [6.722, 6.638, 12.485], [3.437, 4.273, 8.256], [1.903, 3.407, 10.314], [1.665, 0.792, 5.869], [3.683, 8.219, 11.499], [7.921, 2.256, 10.282], [1.586, 2.216, 6.631], [7.471, 4.774, 10.246], [0.803, 9.663, 10.286], [2.336, 8.826, 7.368], [7.575, 0.778, 9.666], [0.029, 1.68, 9.933], [7.77, 0.373, 6.47], [4.191, 5.452, 5.998], [8.097, 3.617, 12.633], [1.474, 7.513, 7.844], [6.103, 0.561, 10.368], [8.383, 5.905, 6.291], [7.542, 0.557, 8.066], [5.347, 9.317, 7.818], [9.937, 8.491, 6.081], [5.214, 8.133, 8.932], [2.143, 9.734, 6.006], [0.061, 3.088, 12.252], [3.167, 6.698, 11.832], [3.88, 8.314, 9.878], [10.296, 0.128, 9.399], [5.153, 6.782, 8.017], [8.458, 3.424, 8.157], [1.646, 1.11, 11.868], [2.932, 2.97, 9.071], [5.076, 8.66, 12.191], [5.375, 6.476, 6.42], [8.739, 10.077, 14.681], [8.534, 5.994, 7.916], [2.522, 9.156, 12.186], [9.028, 3.075, 6.659], [8.719, 1.113, 12.601], [10.002, 5.076, 9.768], [8.937, 9.77, 6.171], [0.524, 6.305, 11.936], [9.098, 7.178, 5.545], [3.725, 9.862, 5.566], [1.899, 6.135, 7.064], [0.07, 0.046, 7.885], [8.52, 4.809, 9.027], [6.553, 8.103, 11.768], [2.922, 4.879, 6.825], [5.168, 9.394, 6.189], [10.449, 7.977, 7.536], [8.869, 10.054, 13.04], [0.84, 8.941, 5.302], [6.435, 8.026, 10.094], [6.878, 5.793, 16.987], [10.447, 9.689, 12.749], [0.902, 2.337, 11.081], [6.382, 10.398, 5.756], [2.355, 1.893, 8.018], [1.217, 10.032, 11.787], [4.101, 2.151, 9.826], [9.264, 2.556, 13.121], [8.192, 1.866, 5.962], [5.083, 1.677, 11.012], [2.261, 3.598, 6.034], [1.419, 6.98, 9.424], [8.988, 4.465, 5.807], [0.545, 6.085, 10.394], [7.328, 3.443, 11.19], [3.984, 2.404, 22.272], [4.067, 7.753, 18.77], [2.695, 4.157, 22.642], [5.537, 7.643, 17.202], [1.318, 4.156, 21.173], [0.196, 9.406, 20.876], [7.976, 5.899, 20.682], [7.97, 9.401, 20.681], [6.742, 4.195, 18.99], [3.98, 9.404, 22.273], [9.617, 5.946, 16.94], [5.449, 5.905, 20.875], [5.134, 7.654, 22.694], [9.281, 4.032, 18.575], [2.722, 9.404, 20.69], [5.387, 4.167, 17.117], [5.433, 0.72, 15.015], [0.411, 4.304, 17.416], [6.609, 2.435, 17.083], [7.94, 7.652, 22.634], [7.019, 0.636, 19.037], [5.557, 4.484, 15.007], [1.317, 7.657, 21.174], [3.636, 7.402, 14.372], [2.689, 0.654, 22.644], [2.885, 9.453, 18.543], [1.512, 7.68, 19.034], [3.986, 5.904, 22.27], [9.14, 1.402, 17.416], [6.569, 4.155, 21.168], [4.128, 0.642, 18.5], [10.381, 7.656, 22.698], [5.136, 4.154, 22.695], [2.692, 7.657, 22.646], [2.649, 0.39, 14.581], [1.511, 4.197, 19.059], [9.229, 9.404, 22.265], [2.726, 5.908, 20.689], [0.198, 2.406, 20.876], [5.445, 9.406, 20.878], [4.349, 5.973, 17.027], [9.231, 2.405, 22.266], [5.539, 0.671, 17.043], [0.253, 7.629, 17.412], [5.132, 0.655, 22.697], [2.773, 2.321, 18.394], [7.939, 0.657, 22.63], [10.379, 0.655, 22.694], [2.784, 9.001, 15.184], [1.618, 5.93, 17.098], [7.942, 4.157, 22.643], [6.814, 7.619, 18.921], [6.562, 0.656, 21.165], [7.972, 2.413, 20.682], [8.084, 9.301, 18.541], [0.201, 5.907, 20.881], [10.383, 4.153, 22.696], [1.655, 0.628, 19.039], [1.315, 0.656, 21.172], [9.23, 5.903, 22.268], [3.976, 4.063, 18.627], [9.58, 9.346, 17.13], [6.565, 7.656, 21.164], [4.185, 9.253, 16.675], [3.027, 5.948, 18.576], [6.118, 7.569, 15.223], [9.308, 7.592, 18.851], [2.724, 2.402, 20.691], [8.191, 5.854, 18.506], [5.446, 2.406, 20.877], [7.928, 2.472, 18.584], [4.097, 2.429, 16.652], [1.121, 7.791, 14.64], [9.595, 2.474, 14.707], [8.799, 10.293, 10.062], [10.122, 0.603, 15.872], [2.104, 6.321, 13.581], [4.39, 1.079, 12.335], [1.342, 2.632, 16.946], [6.945, 5.93, 14.507], [6.689, 9.466, 17.135], [1.677, 9.105, 16.884], [4.007, 1.859, 14.248], [5.798, 3.07, 11.511]]}, "structure_after_r2SCAN": {"cell_angstrom": [10.5, 10.5, 28.0], "elements": "O O O O O O O O Si O Si O O O Si O Si O O Si O Si O O Si Si Si O O O Si O O O Si O Si O O O Si O O O O O O O O Si Si Si Si O Si O O O O Si O O Si O Si O Si O O O Si Si Hf O O Hf Hf O O O O Hf O O O O O Hf O Hf O O O O Hf O O Hf O Hf O Hf O O O O O O Hf O O O O Hf Hf Hf O Hf O O Hf O O O Hf O Hf O O O Hf Hf O O Hf O Hf O O O Hf O Hf O O O O Po Po O O Po O O Po O", "tags": "001010101101101100101000000111100101010101101000101000101111001110101011212122221212212111121121211212122211222212112122112122122122112111121211111111111111", "positions_angstrom": [[5.346, 7.885, 5.621], [6.791, 5.822, 6.022], [7.696, 9.19, 12.283], [0.037, 2.566, 6.837], [6.976, 6.612, 12.189], [3.437, 4.273, 8.256], [2.011, 3.328, 10.392], [1.665, 0.792, 5.869], [3.669, 8.059, 11.455], [7.985, 2.176, 10.264], [1.586, 2.216, 6.631], [7.444, 4.697, 10.217], [0.883, 9.649, 10.293], [2.336, 8.826, 7.368], [7.646, 0.706, 9.641], [0.09, 1.657, 9.971], [7.77, 0.373, 6.47], [4.191, 5.452, 5.998], [8.139, 3.609, 12.553], [1.474, 7.513, 7.844], [6.167, 0.467, 10.291], [8.383, 5.905, 6.291], [7.542, 0.557, 8.066], [5.347, 9.317, 7.818], [9.937, 8.491, 6.081], [5.214, 8.133, 8.932], [2.143, 9.734, 6.006], [0.192, 3.193, 12.253], [3.115, 6.538, 11.677], [3.866, 8.284, 9.861], [10.379, 0.114, 9.373], [5.153, 6.782, 8.017], [8.458, 3.424, 8.157], [1.588, 1.053, 11.984], [2.932, 2.97, 9.071], [5.062, 8.46, 12.176], [5.375, 6.476, 6.42], [8.64, 10.251, 14.558], [8.534, 5.994, 7.916], [2.499, 8.996, 12.253], [9.028, 3.075, 6.659], [8.97, 1.201, 12.564], [10.0, 5.052, 9.755], [8.937, 9.77, 6.171], [0.477, 6.266, 11.912], [9.098, 7.178, 5.545], [3.725, 9.862, 5.566], [1.899, 6.135, 7.064], [0.13, 0.053, 7.876], [8.52, 4.809, 9.027], [6.591, 8.1, 11.686], [2.922, 4.879, 6.825], [5.168, 9.394, 6.189], [10.449, 7.977, 7.536], [8.851, 10.119, 12.945], [0.84, 8.941, 5.302], [6.452, 8.096, 10.028], [6.892, 5.472, 16.412], [10.428, 9.598, 12.767], [0.952, 2.3, 11.121], [6.382, 10.398, 5.756], [2.355, 1.893, 8.018], [1.214, 9.965, 11.814], [4.218, 2.178, 9.649], [9.386, 2.676, 13.115], [8.192, 1.866, 5.962], [5.107, 1.576, 10.827], [2.261, 3.598, 6.034], [1.394, 6.99, 9.426], [8.988, 4.465, 5.807], [0.507, 6.097, 10.368], [7.341, 3.347, 11.134], [3.94, 2.021, 21.577], [4.011, 7.377, 18.116], [2.651, 3.774, 21.947], [5.523, 7.282, 16.64], [1.275, 3.773, 20.477], [0.152, 9.023, 20.181], [7.932, 5.516, 19.986], [7.927, 9.018, 19.986], [6.74, 3.802, 18.329], [3.937, 9.021, 21.578], [9.601, 5.564, 16.207], [5.406, 5.522, 20.179], [5.091, 7.271, 21.998], [9.266, 3.603, 17.789], [2.678, 9.021, 19.994], [5.418, 3.803, 16.546], [5.4, 0.488, 14.45], [0.311, 3.823, 16.517], [6.691, 2.052, 16.396], [7.896, 7.27, 21.939], [6.882, 0.288, 18.363], [5.641, 4.172, 14.444], [1.274, 7.274, 20.479], [3.618, 7.018, 14.186], [2.646, 0.271, 21.949], [2.915, 9.123, 17.915], [1.488, 7.201, 18.282], [3.942, 5.521, 21.575], [9.209, 0.61, 17.299], [6.526, 3.772, 20.472], [4.104, 0.314, 17.874], [10.337, 7.274, 22.002], [5.093, 3.772, 22.0], [2.648, 7.274, 21.95], [2.612, 0.248, 14.363], [1.442, 3.818, 18.29], [9.185, 9.021, 21.57], [2.682, 5.525, 19.994], [0.155, 2.023, 20.181], [5.401, 9.023, 20.182], [4.376, 5.571, 16.451], [9.187, 2.022, 21.571], [5.582, 0.279, 16.462], [0.319, 7.17, 16.611], [5.088, 0.272, 22.002], [2.752, 1.988, 17.785], [7.895, 0.274, 21.935], [10.335, 0.272, 21.999], [2.808, 8.775, 14.638], [1.645, 5.392, 16.243], [7.898, 3.774, 21.948], [6.818, 7.262, 18.295], [6.518, 0.273, 20.47], [7.929, 2.03, 19.987], [8.16, 8.982, 17.865], [0.158, 5.524, 20.186], [10.34, 3.77, 22.001], [1.606, 0.249, 18.372], [1.272, 0.273, 20.477], [9.187, 5.52, 21.573], [3.978, 3.702, 18.064], [9.65, 8.845, 16.376], [6.521, 7.273, 20.469], [4.222, 8.963, 16.091], [2.951, 5.51, 17.88], [6.154, 7.272, 14.704], [9.313, 7.218, 18.1], [2.68, 2.019, 19.995], [8.241, 5.494, 17.856], [5.403, 2.023, 20.181], [7.926, 2.078, 17.936], [4.108, 2.167, 16.086], [1.069, 7.409, 14.38], [9.741, 2.789, 14.697], [8.886, 10.251, 10.052], [10.309, 0.17, 15.669], [2.098, 5.956, 13.398], [4.249, 0.89, 11.977], [1.331, 2.104, 16.336], [7.047, 5.659, 14.065], [6.736, 9.093, 16.517], [1.662, 8.91, 16.295], [3.938, 1.674, 13.879], [5.832, 2.903, 11.486]]}, "run_times": ["melt and quench of 2 cells with the learned potential PET-MAD, 64 runs (156 atoms): 1,996 to 5,693 s each on 4 vCPUs (AMD EPYC, Intel Xeon).", "r²SCAN relaxation, 128 runs (156 atoms): 351 to 2,498 s each on 16 vCPUs (AMD EPYC, Intel Xeon).", "HSE06 single point, 4 runs (156 atoms): 860 to 1,402 s each on 16 vCPUs (AMD EPYC, Intel Xeon)."]}